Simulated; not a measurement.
{"formula": "SrCeScO4", "space_group": "Cmc2_1", "property": "magnetic ground state among collinear orders", "method": {"name": "r²SCAN+U (U = 1 eV on Ce)", "program": "dft", "known_error": "On oxides and halides of Ce and uranium we have tested it on only two measured magnets, which are too few to give its error."}, "notes": ["The moments are spins alone, and a site's is that within a sphere whose radius is about 0.4 of its atom's shortest bond.", "The electrons with a U may settle in several states, and this is the lowest that a search found in this cell. The moment on Ce is the spin alone, without the orbital moment, which opposes the spin and is usually larger.", "In our tests on UO₂, CeO₂ and CeF₃, the gap in r²SCAN+U was about 1 to 3 eV too narrow (against the measured gaps in Chen and Kaltsoyannis, J. Phys. Chem. C 126, 11426, 2022; Lukens et al., Chemical Science, 2023; and Itoh et al., Journal of Luminescence, 2009)."], "caution": "Some of these results are doubtful; see the notes after them.", "structure": {"cell": {"a": 5.672, "b": 12.335, "c": 5.847}, "sites": [["Sr", "4a", 0, 0.1049, 0], ["Ce", "4a", 0, 0.3922, 0.026], ["Sc", "4a", 0, 0.2462, 0.5164], ["O", "4a", 0, 0.0834, 0.5779], ["O", "4a", 0, 0.4294, 0.4279], ["O", "8b", 0.2447, 0.273, 0.7709]], "relaxed_in": "r²SCAN+U (U = 1 eV on Ce)", "starting_structure": "a calculated one from the Materials Project"}, "values": {"magnetic_order": "ferromagnetic", "kind_of_order_is_decided_in_this_method": false, "net_moment_μB_per_formula_unit": 1.0, "magnetisation_T": 0.11, "site_moments_μB": {"Ce": 0.93}, "list_of_orders": [{"order": "spins opposed in none of the Ce–Ce pairs at 3.95 Å, all at 5.38 Å, none at 5.67 Å and all at 6.79 Å", "energy_meV_per_magnetic_atom": -0.1}, {"order": "parallel spins", "energy_meV_per_magnetic_atom": 0}, {"order": "spins opposed in none of the Ce–Ce pairs at 3.95 Å, half at 5.38 Å, all at 5.67 Å and half at 6.79 Å", "energy_meV_per_magnetic_atom": 0.0}, {"order": "spins opposed in half of the Ce–Ce pairs at 3.95 Å, half at 5.38 Å, none at 5.67 Å and none at 6.79 Å", "energy_meV_per_magnetic_atom": 0.2}]}, "ground_state": {"method": "r²SCAN+U", "program": "dft", "energy_above_hull_meV_per_atom": 35}, "notes_on_the_results": {"notes": ["By their coarse meshes of k-points, the list's energies can be several meV off.", "The lowest orders that were compared lie within 1 meV per magnetic atom of each other, so in this method the crystal would order only below about 10 K, if at all, unless other pairs of spins couple more strongly.", "The magnetic order is undecided, since the lowest states are too close to rank with confidence. One of them has opposed spins and no net moment, and the values are for another. The pairs that O bridges at over 140° are Ce–O–Ce at 5.38 Å (171°) and 5.67 Å (163°).", "No state is clearly lower than this one, of those found from ten collinear starts. The list's distances and energies, per Ce, are from rougher runs with fewer k-points, on the structure relaxed from parallel spins. With the full k-points, and relaxed only where that promised a gain, the best other state lies 0.1 meV per Ce lower. That is so slight that parallel spins are shown by convention. In the rougher runs, an opposed order at +0.5 meV per Ce has a gap in r²SCAN+U that is 0.15 eV wider than parallel spins'. The list leaves out further states, from +0.3 up."]}}